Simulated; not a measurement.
{"formula": "C17H14BrNO4", "space_group": "P-1", "property": "refractive index and optical absorption", "method": {"name": "r²SCAN+rVV10 by independent particles, moved to HSE06's gap, without excitons, local fields, phonons or spin–orbit coupling", "program": "dft", "known_error": "In our tests on three crystals of molecules or rare-gas atoms the refractive index was 6 to 9% too high, partly because their relaxed cells are denser than the measured ones."}, "notes": ["Local fields, which are strong in a molecule or a molecular ion, would lower the index most along its bonds, and can halve the birefringence, though they hardly changed a carbonate's.", "The onsets rest on HSE06's gap, which is too narrow in such crystals, and leave out excitons, which lower a real edge and so take back much of that error, or reverse it. In our two tests, that gap lay 0.3 and 0.4 eV above the measured edge of absorption.", "Coordinates of k are in the reciprocal axes of the conventional cell.", "The remaining notes are on the crystal's structure and ground state.", "In a crystal of molecules, the gap in r²SCAN+rVV10 was typically 35 to 45% narrower than by G₀W₀ in our tests."], "values": {"refractive_index_at_long_wavelengths": 1.83, "electronic_permittivity": 3.36, "refractive_index_at_589_nm": 1.9, "refractive_index_at_589_nm_by_polarisation": {"at 31° from b": 1.69, "at 59° from b": 1.98, "at 21° from c": 2.0}, "birefringence_at_long_wavelengths": 0.268, "birefringence_at_589_nm": 0.312, "abbe_number": 17, "onset_of_direct_absorption_at_1_per_μm_eV": 3.93, "onset_above_band_gap_eV": 0.02, "onset_of_direct_absorption_at_10_per_μm_eV": 4.03, "direct_absorption_at_589_nm_per_μm": 0, "efficiency_of_an_ideal_solar_cell_0.5_μm_thick_by_direct_absorption_percent": 0.1}, "structure": {"cell": {"a": 8.598, "b": 8.959, "c": 10.292, "alpha": 91.28, "beta": 95.74, "gamma": 114.53}, "sites": [["C", "2i", 0.0233, 0.4851, 0.2258], ["C", "2i", 0.04, 0.5803, 0.3388], ["C", "2i", 0.0541, 0.9318, 0.8524], ["C", "2i", 0.1012, 0.0481, 0.7606], ["C", "2i", 0.1658, 0.5282, 0.1573], ["C", "2i", 0.1704, 0.9479, 0.9613], ["C", "2i", 0.197, 0.7142, 0.3811], ["C", "2i", 0.2734, 0.343, 0.4523], ["C", "2i", 0.2637, 0.1802, 0.7765], ["C", "2i", 0.3059, 0.3042, 0.6776], ["C", "2i", 0.3256, 0.6623, 0.2013], ["C", "2i", 0.3315, 0.0823, 0.9808], ["C", "2i", 0.3437, 0.5575, 0.0056], ["C", "2i", 0.3413, 0.7571, 0.3163], ["C", "2i", 0.3831, 0.1986, 0.8874], ["C", "2i", 0.4383, 0.6777, 0.1035], ["C", "2i", 0.4152, 0.1636, 0.2046], ["H", "2i", 0.0119, 0.0383, 0.6752], ["H", "2i", 0.0682, 0.449, 0.6059], ["H", "2i", 0.0712, 0.1715, 0.1585], ["H", "2i", 0.0981, 0.6179, 0.8082], ["H", "2i", 0.0871, 0.3715, 0.9837], ["H", "2i", 0.1765, 0.2775, 0.3704], ["H", "2i", 0.2306, 0.8452, 0.1061], ["H", "2i", 0.2669, 0.4585, 0.4788], ["H", "2i", 0.2965, 0.0823, 0.2427], ["H", "2i", 0.4023, 0.3688, 0.4282], ["H", "2i", 0.3796, 0.5273, 0.9143], ["H", "2i", 0.4105, 0.2807, 0.1839], ["H", "2i", 0.4604, 0.8619, 0.3519], ["H", "2i", 0.4747, 0.8145, 0.7232], ["O", "2i", 0.1279, 0.8301, 0.048], ["O", "2i", 0.2337, 0.2351, 0.5573], ["O", "2i", 0.3927, 0.4512, 0.7004], ["O", "2i", 0.4408, 0.0872, 0.089], ["N", "2i", 0.1827, 0.4662, 0.0393], ["Br", "2i", 0.209, 0.8453, 0.5334]], "relaxed_in": "r²SCAN+rVV10", "starting_structure": "a measured one from the Crystallography Open Database"}, "ground_state": {"method": "r²SCAN+rVV10", "program": "dft", "energy_above_hull_meV_per_atom": 262, "magnetic_order": "none"}, "notes_on_the_results": {"notes": ["Every transition is moved up by 0.71 eV, which makes the least direct gap 3.93 eV, as in HSE06. The band gap in HSE06 is 3.91 eV, and without phonons nothing is absorbed between the two.", "The transition across r²SCAN+rVV10's least direct gap, at a point near k = (0.21, −0.22, 0.24), is forbidden or nearly so: its Kane energy 2|p|²/m is under 0.01 eV. The first transition at that point whose mean Kane energy is 1 eV or more lies 0.66 eV higher. But absorption is strong just above that gap, so the transition across the least direct gap doesn't describe the edge.", "Some polarisation reaches 1 per μm at 3.93 eV, and at 4.03 eV all of them do, a spread of 0.09 eV. The first polarisation lies at 28° from a and the last at 23° from b, 83° apart.", "Up to 11 eV, the mean ε₂, smoothed by 0.1 eV, has 6 peaks, of which the lowest in energy and the most prominent are 4.7 at 4.7 eV, 3.8 at 5.2 eV, 1.7 at 8.7 eV and 2.1 at 9.5 eV.", "The remaining notes are on the crystal's structure and ground state.", "Its volume ends 8% smaller than in the measured structure from which it began. The calculation leaves out thermal and zero-point expansion."]}, "run_times": {"this_property": ["HSE06 single point with band energies (74 atoms, 8 k-points, bands at 7 k-points): 59 s on 32 vCPUs (Intel Xeon).", "r²SCAN+rVV10 single point with independent-particle optics (74 atoms, 36 k-points, 293 bands, k·p interpolation between the k-points): 79 s on 16 vCPUs (Intel Xeon).", "r²SCAN+rVV10 single point with independent-particle optics (74 atoms, 36 k-points, 1 k-point for the optics, 103 empty bands): 59 s on 16 vCPUs (Intel Xeon).", "Together these used 68 vCPU-minutes."]}}